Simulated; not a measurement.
{"formula": "Rb2PbUSe4", "space_group": "P2/m", "property": "altermagnetism and spin splitting", "method": {"name": "r²SCAN+rVV10", "program": "dft", "known_error": "Its classing of a given order agreed with a second analysis for all 137 antiferromagnets in our tests, so it is as sure as the calculated order and structure."}, "notes": ["These values belong to the calculated collinear order, which may well not be the real one, and another order would have others.", "The values leave out spin–orbit coupling.", "The remaining notes are on the crystal's structure and ground state.", "A partly filled 5f shell has several states in r²SCAN, and a calculation can end in one that is up to 0.1 eV per atom above the lowest, with another gap and another ranking of the magnetic orders.", "The moments on uranium are the spins alone, without the orbital moment, which opposes the spin and is usually as large or larger. The real moments on uranium, and their order, may be quite different, or they may vanish.", "r²SCAN puts the filled 5f levels of uranium too high and the empty ones too low, so the real gap may be much wider than r²SCAN's.", "r²SCAN+rVV10 can choose the wrong magnetic order, or give one to a crystal that really has none."], "caution": "The crystal's structure or ground state is in some doubt; see the notes after the results.", "values": {"is_altermagnet": false, "largest_spin_moment_within_a_sphere_μB": 2.01}, "structure": {"cell": {"a": 7.579, "b": 4.347, "c": 8.188, "beta": 107.34}, "sites": [["Rb", "1a", 0, 0, 0], ["Rb", "1e", 0.5, 0.5, 0], ["Pb", "1f", 0, 0.5, 0.5], ["U", "1g", 0.5, 0, 0.5], ["Se", "2m", 0.2597, 0, 0.7024], ["Se", "2n", 0.2838, 0.5, 0.3012]], "relaxed_in": "r²SCAN+rVV10", "starting_structure": "a calculated one from the Alexandria database"}, "ground_state": {"method": "r²SCAN+rVV10", "program": "dft", "energy_above_hull_meV_per_atom": 0, "magnetic_order": "antiferromagnetic", "kind_of_order_is_decided_in_this_method": false}, "notes_on_the_results": {"notes": ["In the calculated order, spins are parallel out to 4.35 Å, and opposed in all of the U–U pairs at 7.58 Å and in none at 8.19 Å. The real crystal's pattern can be another.", "It isn't an altermagnet, since a translation takes one spin's atoms to the other's, which makes the two spins' bands the same at every k-point. None of the orders that were searched is one.", "The remaining notes are on the crystal's structure and ground state.", "The magnetic order is undecided, since the lowest states are too close to rank with confidence."]}}